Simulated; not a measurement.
{"formula": "Al5C3N", "space_group": "P6_3/mmc", "property": "Bader charges", "method": {"name": "r²SCAN, with Bader's analysis of the density", "program": "our DFT code", "known_error": "In our tests on over 100 crystals, our DFT code's and VASP's mean charges of an element differed by 0.01 e in the median, and by about 0.3 e at most, in perchlorates, where our DFT code's match a calculation with all the electrons."}, "notes": ["Sites are numbered by element in the order of the structure's list, and are given only where an element's atoms differ by 0.05 e or more.", "A Bader charge is not an oxidation state: in a salt it's usually smaller, and in an alloy it also counts how the atoms share the space.", "Our own script averages the atoms' charges, and gives any maximum of the density on a bond between two like atoms of a non-metal or metalloid to those atoms.", "The remaining notes are on the crystal's structure and ground state.", "A measured crystal that otherwise matches it is reported with a distortion to a lower symmetry, which the calculated one lacks.", "The gap in r²SCAN is typically 20 to 30% too narrow, by our tests."], "structure": {"cell": {"a": 3.328, "c": 20.804}, "sites": [["Al", "2c", "1/3", "2/3", 0.25], ["Al", "4e", 0, 0, 0.1541], ["Al", "4f", "1/3", "2/3", 0.0479], ["C", "2a", 0, 0, 0], ["C", "4f", "1/3", "2/3", 0.1401], ["N", "2b", 0, 0, 0.25]], "relaxed_in": "r²SCAN", "starting_structure": "a measured one from the Crystallography Open Database"}, "values": {"mean_charges_e": {"Al": 2.4, "C": -3.15, "N": -2.56}, "charges_of_unlike_sites_e": {"Al1": 2.49, "Al2": 2.42, "Al3": 2.34}, "mean_basin_volumes_Å3": {"Al": 4.2, "C": 20.8, "N": 16.3}}, "ground_state": {"method": "r²SCAN", "program": "our DFT code", "energy_above_hull_meV_per_atom": 46, "magnetic_order": "none"}, "notes_on_the_results": {"notes": ["The remaining notes are on the crystal's structure and ground state.", "The crystal's relaxation began in space group P6_3mc with 18 atoms in the primitive cell, and ended within 0.03 Å of the higher symmetry of space group P6_3/mmc."]}, "run_times": {"this_property": ["Our DFT code, r²SCAN single point with Bader charges (18 atoms, 242 k-points): 14 s on 4 vCPUs (AMD EPYC)."]}}